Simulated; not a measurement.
{"formula": "Ce5AgSn3", "space_group": "P6_3/mcm", "property": "Bader charges", "method": {"name": "r²SCAN, with Bader's analysis of the density", "program": "our DFT code", "known_error": "In our tests on over 100 crystals, our DFT code's and VASP's mean charges of an element differed by 0.01 e in the median, and by about 0.3 e at most, in perchlorates, where our DFT code's match a calculation with all the electrons."}, "notes": ["Sites are numbered by element in the order of the structure's list, and are given only where an element's atoms differ by 0.05 e or more.", "A Bader charge is not an oxidation state: in a salt it's usually smaller, and in an alloy it also counts how the atoms share the space.", "Our own script averages the atoms' charges, and gives any maximum of the density on a bond between two like atoms of a non-metal or metalloid to those atoms.", "Electrons between the atoms, as in an electride, count as an atom's unless the density has a maximum there.", "The values leave out spin–orbit coupling.", "The remaining notes are on the crystal's structure and ground state.", "r²SCAN leaves the 4f electron of trivalent Ce at the Fermi level, which can make an insulator a metal. A partly filled 4f shell has several states in r²SCAN, and a calculation can end in one that is up to 0.1 eV per atom above the lowest.", "r²SCAN can give a metal moments that are too large, or that the real one lacks, and can choose the wrong order."], "structure": {"cell": {"a": 9.652, "c": 6.619}, "sites": [["Ce", "4d", "1/3", "2/3", 0], ["Ce", "6g", 0.2831, 0, 0.25], ["Ag", "2b", 0, 0, 0], ["Sn", "6g", 0.6283, 0, 0.25]], "relaxed_in": "r²SCAN", "starting_structure": "a calculated one from the Materials Project"}, "values": {"mean_charges_e": {"Ce": 1.19, "Ag": -0.77, "Sn": -1.72}, "charges_of_unlike_sites_e": {"Ce1": 0.97, "Ce2": 1.33}, "mean_basin_volumes_Å3": {"Ce": 24.7, "Ag": 27.0, "Sn": 38.8}}, "ground_state": {"method": "r²SCAN", "program": "our DFT code", "energy_above_hull_meV_per_atom": 14, "magnetic_order": "ferromagnetic"}, "run_times": {"this_property": ["Our DFT code, r²SCAN single point with Bader charges (18 atoms, 200 k-points, spin-polarised): 3.9 min on 16 vCPUs (AMD EPYC)."]}}